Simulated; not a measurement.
{"formula": "Y2Au3Zn9", "space_group": "Cmcm", "property": "Bader charges", "method": {"name": "r²SCAN, with Bader's analysis of the density", "program": "our DFT code", "known_error": "In our tests on over 100 crystals, our DFT code's and VASP's mean charges of an element differed by 0.01 e in the median, and by about 0.3 e at most, in perchlorates, where our DFT code's match a calculation with all the electrons."}, "notes": ["Sites are numbered by element in the order of the structure's list, and are given only where an element's atoms differ by 0.05 e or more.", "A Bader charge is not an oxidation state: in a salt it's usually smaller, and in an alloy it also counts how the atoms share the space.", "Our own script averages the atoms' charges, and gives any maximum of the density on a bond between two like atoms of a non-metal or metalloid to those atoms.", "Electrons between the atoms, as in an electride, count as an atom's unless the density has a maximum there.", "The values leave out spin–orbit coupling."], "structure": {"cell": {"a": 12.986, "b": 7.886, "c": 9.241}, "sites": [["Y", "8g", 0.1565, 0.1559, 0.25], ["Au", "4a", 0, 0, 0], ["Au", "8e", 0.3126, 0, 0], ["Zn", "4c", 0, 0.8477, 0.25], ["Zn", "8f", 0, 0.3395, 0.0481], ["Zn", "8g", 0.0986, 0.5453, 0.25], ["Zn", "16h", 0.1613, 0.1856, 0.5939]], "relaxed_in": "r²SCAN", "starting_structure": "a calculated one from the Alexandria database"}, "values": {"mean_charges_e": {"Y": 1.7, "Au": -1.24, "Zn": 0.04}, "charges_of_unlike_sites_e": {"Au1": -1.28, "Au2": -1.22}, "mean_basin_volumes_Å3": {"Y": 16.0, "Au": 23.7, "Zn": 14.8}}, "ground_state": {"method": "r²SCAN", "program": "our DFT code", "energy_above_hull_meV_per_atom": 19, "magnetic_order": "none"}, "run_times": {"this_property": ["Our DFT code, r²SCAN single point with Bader charges (28 atoms, 192 k-points): 72 s on 16 vCPUs (Intel Xeon)."]}}